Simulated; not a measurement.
{"formula": "UO2", "space_group": "Fm-3m", "property": "the band gap in LAK, TASK, mTASK or HLE17, semilocal stand-ins for a hybrid", "method": {"name": "a meta-GGA made for gaps, starting from the crystal as relaxed in r²SCAN+U (U = 1 eV on uranium)", "program": "VASP 6.6.1", "settings": {"functional": "HLE17"}, "run_in": "HLE17", "in_general": "Each meta-GGA is self-consistent on the ground state's structure and magnetic order, without spin–orbit coupling. Against measured gaps, our mean signed errors for s–p semiconductors and for insulators over 4.5 eV were: TASK +0.1 and −0.5 eV, mTASK +0.4 and +0.5, LAK −0.2 and −2.4, HLE17 −0.3 and −1.7, and r²SCAN −0.6 and −2.5. All were low for oxides with empty d shells, and TASK averaged −0.7 in oxides and fluorides. VASP gives the levels, and our own scripts find the band edges. Any check in GPAW calls Libxc through a wrapper of our own for LAK and HLE17, and makes some of its PAW files afresh.", "caveats": ["In an insulator, potentials of this kind put the f levels of U too near the Fermi level. So a real gap that involves them usually comes out too small, and is often missing where the shell holds electrons.", "HLE17's authors scaled its exchange and correlation empirically, partly to match semiconductors' measured band gaps, and this crystal may have been among those used."]}, "notes": ["In an insulator, potentials of this kind put the f levels of U too near the Fermi level. So a real gap that involves them usually comes out too small, and is often missing where the shell holds electrons."], "caution": "Some of these results are doubtful; see the notes after them.", "structure": {"cell": {"a": 5.486}, "sites": [["U", "4a", 0, 0, 0], ["O", "8c", 0.25, 0.25, 0.25]], "relaxed_in": "r²SCAN+U (U = 1 eV on uranium)", "starting_structure": "a measured one from the Crystallography Open Database"}, "values": {"band_gap_in_HLE17_in_eV": 0.47, "excess_of_the_least_direct_gap_over_the_band_gap_in_HLE17_in_eV": 0}, "notes_on_the_results": {"notes": ["Band gap in HLE17, by VASP, on the structure and in the magnetic order that r²SCAN+U gave: 0.47 eV, direct. That is in the zone of the magnetic cell, which is twice as large as the crystal's primitive cell and folds its bands. It has no U, but was started by a run in r²SCAN with one, in the ground state's filling of the f orbitals, and ended with markedly different occupations.", "Band gap in r²SCAN+U itself, by our DFT code in the ground state: 1.21 eV, indirect.", "Moments within atomic spheres in HLE17: U 1.88 μB (r²SCAN+U has 1.70)."], "on_the_method": {"caveats": ["The run that gave this gap has no U, but was started by a run in r²SCAN with one, in the ground state's filling of the f orbitals, and ended with markedly different occupations."]}}, "run_times": {"this_calculation": ["VASP, HLE17 ground state and band-edge search, including its r²SCAN+U start (6 atoms, 108 k-points, spin-polarised): 5.5 min on 16 vCPUs (Intel Xeon)."]}}